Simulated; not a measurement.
{"formula": "Ag2BiSbTe4", "space_group": "I-4m2", "property": "orbital make-up of the electronic states", "method": {"name": "r²SCAN+rVV10, with Löwdin's projections of the states", "program": "our DFT code", "known_error": "In our tests on 61 crystals, our DFT code and VASP agreed within 0.05 eV on a centre and 1 point on a share nine times in ten, but another choice of orbitals often changes a share by 10 to 60% of itself, and typically moves a centre by 0.1 eV, or by 0.3 for an early metal's d and 0.7 for a metal's p."}, "notes": ["Our DFT code projects the states on free atoms' orbitals, made orthogonal by Löwdin's method, and our own script averages over energy, so counts and shares are approximate.", "A shell's centre is the mean energy of the middle 80% of its filled states, over all its element's atoms, and its marks are the means around their 10% and 90% points. Its count includes its share of the bonds, so a formally empty shell has one too.", "Energies are from the Fermi level, and states are counted down to −12 eV, or −17 for Bi 6s, Bi 6p, Sb 5s, Sb 5p, Te 5s and Te 5p. A shell may have gaps between its marks, so its centre is a mean and needn't be a level. Weight in a distant band can pull a mark far out, and the centre too.", "Densities of states are of both spins, and are converged to about 5%, except beside narrow peaks and in dips. Those at the Fermi level are averaged over about 0.1 eV, so beside a steep edge they take in its tail.", "The rest of the states lies in shells that aren't named, such as most elements' outer s, or in no orbital, as between the atoms. Most metals' empty p shells aren't projected on, so their neighbours' counts and shares take in part of that weight.", "These states are calculated without spin–orbit coupling, which would split Bi 6p, Sb 5p and Te 5p.", "The remaining notes are on the crystal's structure and ground state.", "r²SCAN+rVV10 puts Cu's and Ag's filled d levels too high, so such a compound's gap is typically 0.6 to 1.1 eV too narrow, and can close."], "structure": {"cell": {"a": 6.103, "c": 12.244}, "sites": [["Ag", "2a", 0, 0, 0], ["Ag", "2c", 0, 0.5, 0.25], ["Bi", "2b", 0, 0, 0.5], ["Sb", "2d", 0, 0.5, 0.75], ["Te", "4e", 0, 0, 0.2442], ["Te", "4f", 0, 0.5, 0.0007]], "relaxed_in": "r²SCAN+rVV10", "starting_structure": "a calculated one from the Alexandria database"}, "values": {"filled_shells": {"Ag 4d": {"electrons_per_atom": 9.9, "centre_eV": -4.09, "lower_mark_eV": -4.8, "upper_mark_eV": -2.9}, "Bi 6s": {"electrons_per_atom": 1.9, "centre_eV": -11.23, "lower_mark_eV": -13.3, "upper_mark_eV": -5.1}, "Bi 6p": {"electrons_per_atom": 2.6, "centre_eV": null, "lower_mark_eV": null, "upper_mark_eV": -1.3}, "Sb 5s": {"electrons_per_atom": 1.9, "centre_eV": -9.2, "lower_mark_eV": -12.4, "upper_mark_eV": -3.0}, "Sb 5p": {"electrons_per_atom": 2.8, "centre_eV": null, "lower_mark_eV": null, "upper_mark_eV": -1.1}, "Te 5s": {"electrons_per_atom": 1.9, "centre_eV": -11.31, "lower_mark_eV": -12.8, "upper_mark_eV": -7.0}, "Te 5p": {"electrons_per_atom": 4.4, "centre_eV": -2.91, "lower_mark_eV": -5.6, "upper_mark_eV": -0.7}}, "states_at_the_fermi_level_per_eV_per_atom": 0.22, "mean_states_per_eV_per_atom_in_ranges_from_the_fermi_level": {"−1.5 to 0 eV": 0.53, "−0.3 to 0 eV": 0.3, "0 to 0.3 eV": 0.25, "0 to 1.5 eV": 0.31}, "shares_at_the_fermi_level_percent": {"Te 5p": 42, "Sb 5p": 25, "Bi 6p": 14, "Ag 4d": 6, "Te 5s": 4, "Sb 5s": 2, "Bi 6s": 1, "the rest": 6}, "states_at_the_fermi_level_per_eV_per_atom_of_its_element": {"Ag 4d": 0.054, "Bi 6s": 0.025, "Bi 6p": 0.26, "Sb 5s": 0.03, "Sb 5p": 0.45, "Te 5s": 0.017, "Te 5p": 0.18}}, "ground_state": {"method": "r²SCAN+rVV10", "program": "our DFT code", "energy_above_hull_meV_per_atom": 57, "magnetic_order": "none"}, "notes_on_the_results": {"notes": ["Part of Bi 6p lies far down, among the s bands, which pull its lower mark down to −10.2 eV, and can pull its centre too, which comes out at −4.16 eV, so neither is given as a value.", "Part of Sb 5p lies far down, among the s bands, which pull its lower mark down to −9.4 eV, and can pull its centre too, which comes out at −3.88 eV, so neither is given as a value.", "Within 1.5 eV of the Fermi level the density of states, per eV and atom and averaged over about 0.1 eV, is highest (0.66) at −1.40 eV. Within 1.5 eV of the Fermi level it is lowest (0.16) at +0.05 eV."]}, "run_times": {"this_property": ["Our DFT code, r²SCAN+rVV10 single point with density of states (8 atoms, 7×7×7 k-mesh, 12×12×12 k-mesh for the density of states): 23 s on 16 vCPUs (AMD EPYC)."]}}